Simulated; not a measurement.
{"formula": "WRuIr6", "space_group": "P4/mmm", "property": "Mössbauer parameters", "of": {"nucleus": "99Ru"}, "method": {"name": "r²SCAN", "program": "dft", "known_error": "In our tests its isomer shifts missed 11 measured ones by 0.06 mm/s on average, of a range of 1.9."}, "notes": ["The parameters are for atoms at rest. Velocities are for the γ ray of 89.4 keV. The coupling is eQVzz, for the excited level's tabulated quadrupole moment Q of +231 mb (Stone, IAEA, INDC(NDS)-0833, 2021).", "The isomer shift is against Ru metal, from the density at the nucleus by a straight line that is fitted to the measured shifts of 11 sites. Four of those are complex ions, which we calculated in salts of our own choice. We haven't compared this nucleus's calculated couplings with measured ones.", "Spin–orbit coupling is left out, which can move the gradients at and beside W and Ir. In our tests it moved some heavy elements' by next to nothing, and Bi's in Bi₂Se₃ by over half."], "structure": {"cell": {"a": 5.447, "c": 3.847}, "sites": [["W", "1a", 0, 0, 0], ["Ru", "1c", 0.5, 0.5, 0], ["Ir", "2f", 0, 0.5, 0], ["Ir", "4k", 0.25, 0.25, 0.5]], "relaxed_in": "r²SCAN", "starting_structure": "a calculated one from the Alexandria database"}, "values": {"sites": {"Ru": {"isomer_shift_mm_per_s": -0.25, "quadrupole_coupling_mm_per_s": 0.1, "Vzz_1e21_V_per_m2": 1.3, "asymmetry": 0, "Vzz_axis": "along c"}}}, "ground_state": {"method": "r²SCAN", "program": "dft", "energy_above_hull_meV_per_atom": 54, "magnetic_order": "none"}, "notes_on_the_results": {"notes": ["By Löwdin's projections, Ru's d orbitals hold 7.25 electrons, and dxy + dx²−y² − (dxz + dyz)/2 − dz² is +0.02, with z along the axis of Vzz. These counts move charge from anions to cations, so they compare only between sites with like neighbours, and to about 0.03 electron. A positive imbalance makes Vzz more positive, but uneven p orbitals, which aren't counted, often outweigh it."]}, "run_times": {"this_property": ["r²SCAN single point with electric field gradients (8 atoms, 3,388 k-points): 17 s on 16 vCPUs (Intel Xeon).", "r²SCAN single point with electric field gradients (8 atoms, 1,620 k-points): 38 s on 4 vCPUs (Intel Xeon).", "r²SCAN single point (8 atoms, 784 k-points): 41 s on 4 vCPUs (Intel Xeon).", "Together these used 9.8 vCPU-minutes."]}}